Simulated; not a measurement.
{"formula": "Sr(OH)I", "space_group": "Pnma", "property": "effective masses", "method": {"name": "r²SCAN without spin–orbit coupling or phonons, as the bare bands' conductivity masses, averaged over each edge's carriers at 300 K", "program": "The DFT code and BoltzTraP2 26.3.1", "known_error": "In our tests against HSE06 with spin–orbit coupling, r²SCAN's mean masses were 8% off for the electrons of 12 semiconductors and 13% off for the holes of nine, which were mostly too light."}, "notes": ["A carrier's mass is the harmonic mean over directions.", "The distance to the next band is the least at one k-point, among the states within 0.1 eV of the edge.", "Spin–orbit coupling on its heavy atoms can change the masses markedly.", "The remaining notes are on the crystal's structure and ground state.", "The gap in r²SCAN is typically 20 to 30% too narrow, by our tests.", "With spin–orbit coupling a gap in r²SCAN is usually too narrow, so it needn't be nearer the real one than the gap without."], "values": {"electron_mass_mₑ": 0.33, "electron_masses_by_direction_mₑ": {"along b": 0.28, "along a": 0.35, "along c": 0.37}, "electron_density_of_states_mass_mₑ": 0.32, "effective_density_of_conduction_states_at_300_K_per_cm3": 4.6e+18, "conduction_bottom_at": "Γ", "distance_to_the_next_conduction_band_eV": 0.36, "hole_mass_mₑ": 1.1, "hole_masses_by_direction_mₑ": {"along b": 0.41, "along c": 6.5, "along a": 10}, "hole_density_of_states_mass_mₑ": 3.0, "effective_density_of_valence_states_at_300_K_per_cm3": 1.3e+20, "valence_top_at": "Γ", "distance_to_the_next_valence_band_eV": 0.0}, "structure": {"cell": {"a": 7.754, "b": 4.26, "c": 10.823}, "sites": [["Sr", "4c", 0.1779, 0.25, 0.0792], ["O", "4c", 0.3678, 0.25, 0.4692], ["H", "4c", 0.2834, 0.25, 0.4037], ["I", "4c", 0.4736, 0.25, 0.8203]], "relaxed_in": "r²SCAN", "starting_structure": "a calculated one from the Materials Project"}, "ground_state": {"method": "r²SCAN", "program": "dft", "energy_above_hull_meV_per_atom": 0, "magnetic_order": "none"}, "run_times": {"this_property": ["r²SCAN single point with band energies (16 atoms, 36 k-points, bands at 36 k-points): 5 s on 16 vCPUs (AMD EPYC).", "r²SCAN single point with band energies, 5 runs (16 atoms, 36 k-points): from 28 s (bands at 320 k-points) to 59 s (bands at 186 k-points) on 4 vCPUs, summing to 3.3 min.", "BoltzTraP2, band interpolation and Boltzmann transport (16 atoms, 9 bands, 695 irreducible k-points): 19 s on 4 vCPUs (AMD EPYC).", "Together these used 16 vCPU-minutes."]}}